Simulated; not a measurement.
{"formula": "InGa3As4", "space_group": "P-43m", "property": "piezoelectric response", "method": {"name": "r²SCAN+rVV10, from the Berry phases and stresses of strained cells, the Born charges and the vibrations at Γ, at 0 K, with the response to a field in r²SCAN", "program": "dft", "known_error": "In our tests of r²SCAN on three crystals like wurtzite, d₃₃ was 2 to 20% from the measured one, and a soft crystal's coefficients, or those whose electrons' and atoms' parts largely cancel, can be much further off."}, "notes": ["The coefficients are the independent ones of one domain, in Voigt's notation, with x along a and y in the plane of a and b. e is for a held strain, and d for a free crystal."], "caution": "Some of these results are doubtful; see the notes after them.", "structure": {"cell": {"a": 5.757}, "sites": [["In", "1a", 0, 0, 0], ["Ga", "3c", 0, 0.5, 0.5], ["As", "4e", 0.2596, 0.2596, 0.2596]], "relaxed_in": "r²SCAN+rVV10", "starting_structure": "an ordered model of a disordered alloy, made by putting other elements into a structure from the Materials Project or the Crystallography Open Database and relaxing it with the learned potential PET-OMat"}, "values": {"largest_longitudinal_e_C_per_m2": 0.21, "largest_longitudinal_d_pC_per_N": 2.0, "largest_shear_d_pC_per_N": 3.4, "size_of_hydrostatic_d_pC_per_N": 0.0, "largest_longitudinal_g_mV_m_per_N": 15.5, "largest_thickness_coupling_k2_percent": 0.2, "largest_shear_thickness_coupling_k2_percent": 0.5, "largest_clamped_film_e31f_C_per_m2": 0.18, "largest_harvesting_figure_GPa": 0.3, "e_C_per_m2": {"e14": -0.18}, "d_pC_per_N": {"d14": -3.4}, "elastic_constants_GPa": {"C11": 108, "C12": 51.7, "C44": 52.7}}, "ground_state": {"method": "r²SCAN+rVV10", "program": "dft", "energy_above_hull_meV_per_atom": 20, "magnetic_order": "none"}, "notes_on_the_results": {"notes": ["The longitudinal e is largest in size along [111], at −0.21 C/m². Of that, −0.96 comes from the electrons with the atoms held, and +0.75 from the atoms' shifts, to which the vibration at 255 cm⁻¹ (51% Ga and 48% As, by kinetic energy) gives +0.60.", "A plate's most nearly longitudinal thickness vibration has a coupling k² of up to 0.2%, with the plate's normal along [111]. Along it, the static permittivity with the cell held is 14.3, and the stiffness against stretching is 141 GPa. A shear thickness vibration's k² is up to 0.5%, with the normal along [110]. Its motion is along (x, y, z) = (0.00, 0.00, 1.00), with an e of 0.18 C/m² in size and a stiffness at zero field of 52.7 GPa. The static permittivity along that normal is 14.3.", "In a film that its substrate holds in the plane, the transverse coefficient e₃₁,f, which is the charge on its faces for a stretch in the plane, is up to 0.18 C/m² in size, with the film's normal along [001]. With that normal, e₃₁,f is −0.18 C/m² for a stretch along (x, y, z) = (0.71, 0.71, 0.00), against +0.18 for one across that. Of the −0.18, −0.83 comes from the electrons with the atoms held, and +0.65 from the atoms' shifts, to which the vibration at 255 cm⁻¹ (51% Ga and 48% As, by kinetic energy) gives +0.52. The harvesting figure e₃₁,f²/ε is up to 0.3 GPa, with the normal along [001], where the film's relative permittivity is 14.3.", "In size, the largest longitudinal d is 2.0 pC/N, along [111]. The largest voltage coefficient g of a plate with electrodes on its faces, which is d over the free crystal's permittivity, both along its normal, is 15.5 mV m/N, along [111]. The largest shear coefficient of any cut is 3.4 pC/N in size, with the field along [001], and the shear in the plane normal to the field. The crystal isn't polar, so an equal pressure on all sides gives no polarisation.", "The electrons' and the atoms' parts largely cancel, so e and the figures that follow from it are rough.", "The remaining notes are on the crystal's structure and ground state.", "At its size, the gap in r²SCAN+rVV10 is typically 20 to 40% too narrow, by our tests, and can be under half the real one."]}, "run_times": {"this_property": ["r²SCAN+rVV10 finite-difference Γ-point phonons with their ground state (8 atoms, 256 k-points): 28 s on 16 vCPUs (AMD EPYC).", "r²SCAN DFPT permittivity and Born charges with their ground state (8 atoms, 256 k-points, 256-point k-mesh for the density and further k-points of its own for the field's response): 20 s on 16 vCPUs (AMD EPYC).", "r²SCAN+rVV10 single point with Berry-phase polarisation (8 atoms, 8×8×8 k-mesh): 42 s on 4 vCPUs (AMD EPYC).", "r²SCAN+rVV10 single point with Berry-phase polarisation, 2 runs (8 atoms, 8×8×8 k-mesh): 33 to 37 s each on 16 vCPUs (AMD EPYC).", "Together these used 34 vCPU-minutes."]}}